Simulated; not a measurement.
{"formula": "CsTlPbF6", "space_group": "P312", "property": "refractive index and optical absorption", "method": {"name": "r²SCAN by independent particles, moved to HSE06's gap, without excitons, local fields, phonons or spin–orbit coupling", "program": "dft", "known_error": "In our tests on 54 crystals with direct gaps over 1.2 eV, it missed the refractive index measured below the gap by 3% on average, while Abbe numbers were about a quarter too high, and absorption near the edge was often only half the measured."}, "notes": ["If p, d or f levels of Tl and Pb form a band edge, spin–orbit coupling mixes them, which can brighten a weak or forbidden transition, though not one that parity forbids, and can shrink the spread between polarisations.", "The onsets rest on HSE06's gap, which is too narrow in such halides, and leave out excitons, which lower a real edge and so take back part of that error. In our tests on five, that gap lay from 1.5 eV under the measured edge of absorption to 0.3 above it.", "Coordinates of k are in the reciprocal axes of the conventional cell.", "The remaining notes are on the crystal's structure and ground state.", "The gap of a halide in r²SCAN is typically 25 to 35% too narrow, by our tests."], "caution": "Some of these results are doubtful; see the notes after them.", "structure": {"cell": {"a": 6.358, "c": 6.037}, "sites": [["Cs", "1a", 0, 0, 0], ["Tl", "1d", "1/3", "2/3", 0.5], ["Pb", "1f", "2/3", "1/3", 0.5], ["F", "6l", 0.0302, 0.396, 0.3034]], "relaxed_in": "r²SCAN", "starting_structure": "a calculated one from the Alexandria database"}, "values": {"refractive_index_at_long_wavelengths": 1.55, "electronic_permittivity": 2.39, "refractive_index_at_589_nm": 1.57, "refractive_index_at_589_nm_by_polarisation": {"across c": 1.59, "along c": 1.53}, "birefringence_at_long_wavelengths": 0.055, "birefringence_at_589_nm": 0.064, "abbe_number": 31, "onset_of_direct_absorption_at_1_per_μm_eV": 4.68, "onset_above_band_gap_eV": 0.02, "onset_of_direct_absorption_at_10_per_μm_eV": 4.69, "direct_absorption_at_589_nm_per_μm": 0, "efficiency_of_an_ideal_solar_cell_0.5_μm_thick_by_direct_absorption_percent": 0.0}, "ground_state": {"method": "r²SCAN", "program": "dft", "energy_above_hull_meV_per_atom": 64, "magnetic_order": "none"}, "notes_on_the_results": {"notes": ["Every transition is moved up by 1.02 eV, which makes the least direct gap 4.68 eV, as in HSE06. That is also its band gap, to within 0.02 eV.", "The transition across r²SCAN's least direct gap, at a point near k = (0.67, −0.33, 0.21), is weak: its Kane energy 2|p|²/m is 0.76 eV, as a mean over polarisations (1.1 across c and 0.00 along c). The first transition at that point whose mean Kane energy is 1 eV or more lies 2.76 eV higher. But absorption is strong just above that gap, so the transition across the least direct gap doesn't describe the edge.", "Some polarisation reaches 1 per μm at 4.68 eV, and at 5.14 eV all of them do, a spread of 0.46 eV. By axis, it is first reached at 4.68 eV across c and 5.14 eV along c.", "Up to 12 eV, the mean ε₂, smoothed by 0.1 eV, has 5 peaks, of which the lowest in energy and the most prominent are 2.3 at 4.8 eV, 2.4 at 6.8 eV, 4.8 at 8.1 eV and 1.7 at 10.0 eV.", "Spin–orbit coupling, which is left out, narrows the least direct gap by 0.10 eV, and may move the onsets by as much."]}, "run_times": {"this_property": ["HSE06 single point with band energies (9 atoms, 3×3×3 k-mesh, bands at 5 k-points): 10 s on 16 vCPUs (AMD EPYC).", "r²SCAN single point with independent-particle optics (9 atoms, 96 k-points, 79 bands, k·p interpolation between the k-points): 35 s on 4 vCPUs (Intel Xeon).", "r²SCAN single point with independent-particle optics (9 atoms, 96 k-points, 1 k-point for the optics, 21 empty bands): 17 s on 4 vCPUs (Intel Xeon).", "Together these used 6.1 vCPU-minutes."]}}